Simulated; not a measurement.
{"reaction": "InMe2I → InMeI + Me", "what": "Loss of Me from iododimethylindium as a radical, in the gas", "ligands": {"Me": "methyl"}, "about": "Each species is calculated as one uncharged molecule in vacuum, in its lowest form found, whatever its form in a real solid, liquid or vapour. Molecules are chosen to fill series, and some have never been made.", "series": ["Loss of Me from MMe2I as a radical, in the gas", "Loss of X from InIX2 as a radical, in the gas", "Loss of Me from InMe2Z as a radical, in the gas"], "method": {"program": "The DFT code, in Gaussian basis sets, with all electrons and scalar relativity (X2C).", "structures": "Shapes, conformers and spins were searched with the learned potential OrbMol-v2. The lowest few of each spin were then relaxed in PBE0-D3(BJ), which also gave the harmonic vibrations. That used x2c-TZVPPall on C and H, and the energies' basis on other atoms.", "energies": "Single points on those structures, each with a search for lower electronic states, in x2c-TZVPPall (quadruple zeta from K on) with added diffuse functions, and with no counterpoise correction. Open shells are unrestricted, and so is a singlet where that lowers it. Each species has the spin that is lowest in ωB97M-V, which is the main method. ωB97M(2) is a double hybrid.", "CCSD(T)": "On restricted Hartree–Fock orbitals, in x2c-TZVPPall, plus MP2's change on going to x2c-QZVPPall with added diffuse functions. Hf to Hg instead have cc-pwCVTZ-PP and cc-pwCVQZ-PP, with core potentials. The valence is correlated, with any shells just under it, and the rest is frozen. It isn't extrapolated to a complete basis.", "thermal_terms": "An ideal gas at 1 bar, of rigid rotors with PBE0-D3(BJ)'s unscaled harmonic vibrations. The entropy of modes under about 100 cm⁻¹ is damped by Grimme's formula. Only one conformer counts, so entropies and free energies of floppy molecules are rough. All the methods share these terms, and the spin–orbit shift.", "charges_and_bond_orders": "Intrinsic charges and spin populations come from the DFT code's own form of intrinsic atomic orbitals, and bond orders are Wiberg–Mayer indices in similar orbitals.", "spin_orbit_coupling": "Its shift is that of self-consistent two-component PBE0, in a triple-zeta basis with spin–orbit core potentials on heavy atoms. A light degenerate radical has its first-order lowering instead, and a free F, Cl or Br atom has its hydride's shift plus that lowering (an atom's from the DFT code's built-in PBE atom)."}, "check_against_measurements": "This reaction counts as unchecked, as the check had too few cases like it. On 36 measured main-group bond enthalpies (nearly all to H, halogens or alkyls, and none of them to Ga or In), ωB97M-V is off by a mean of 10 kJ/mol (3.1%), and passes the marks that were set beforehand.", "check_of_the_search": "Of 139 random reactions that were searched again, with 2.5 times the effort and other random starts, 0 of 263 species and 2 of 32 saddles came out over 4 kJ/mol lower. The largest fall in a barrier was 41 kJ/mol (13%). The reaction enthalpies moved by a mean of 0.1 kJ/mol (0.04%). That leaves out 1 whose repeat hadn't ended.", "products_less_reactants": {"enthalpy_at_298_K_kJ_per_mol": {"ωB97M-V": 261.6, "PBE0-D3(BJ)": 247.4, "r²SCAN-D4": 229.4, "ωB97M(2)": 262.9, "CCSD(T)": 256.3}, "agreement": "The 5 values agree on its sign. They span 34 kJ/mol, or 13% of ωB97M-V's.", "its_parts_kJ_per_mol": {"ωB97M-V electronic energy": 276.0, "spin–orbit shift": -0.6, "PBE0-D3(BJ) zero-point energy": -17.3, "heating to 298 K": 3.6}, "PBE0-D3(BJ)_entropy_at_298_K_J_per_mol_K": 155, "ωB97M-V_Gibbs_energy_at_1_bar_kJ_per_mol": {"298 K": 215, "500 K": 182, "700 K": 149}, "D3(BJ)_dispersion's_part_of_PBE0's_value_kJ_per_mol": 5.4}, "the_broken_bond_in_PBE0-D3(BJ)": {"ligand": "Me", "distances_Å": {"In–C": 2.14}, "bond_order": 0.86, "relaxed_force_constant_N_per_m": 196, "ligand's_intrinsic_charge_e": -0.28, "ligand's_Bader_charge_e": -0.33, "electronic_energy_to_part_the_unrelaxed_fragments_kJ_per_mol": 294, "their_relaxation_afterwards_kJ_per_mol": {"the rest": -3, "the ligand": -30}}, "ceilings_on_the_rate": {"method": "A rough ceiling, as no path was searched: the equilibrium constant, times the rate at which the two products would rejoin if every collision of hard spheres 5 Å across did so, and at most kT/h. A barrier to rejoining, a change of spin or the need to line up makes the real rate lower, perhaps by powers of ten. It's the forward rate alone, in the high-pressure limit, so a small molecule at a reactor's pressure can be far slower, and a surface far faster. The rates aren't checked against measurements, and an error of 10 kJ/mol changes one 8-fold at 300 °C. The methods share their entropies, whose error can be tenfold too, and isn't in the spread.", "200 °C": {"log10_of_the_rate_per_s": {"ωB97M-V": -10.6, "PBE0-D3(BJ)": -9.0, "r²SCAN-D4": -7.1, "ωB97M(2)": -10.8, "CCSD(T)": -10.0}, "spread_across_methods_in_powers_of_ten": 3.7, "in_ωB97M-V": {"set_by": "the products' parting", "ΔH_kJ_per_mol": 261, "log10_of_the_prefactor_of_exp(−ΔH/RT)_per_s": 18.3}}, "300 °C": {"log10_of_the_rate_per_s": {"ωB97M-V": -5.6, "PBE0-D3(BJ)": -4.3, "r²SCAN-D4": -2.6, "ωB97M(2)": -5.7, "CCSD(T)": -5.1}, "spread_across_methods_in_powers_of_ten": 3.1, "in_ωB97M-V": {"set_by": "the products' parting", "ΔH_kJ_per_mol": 261, "log10_of_the_prefactor_of_exp(−ΔH/RT)_per_s": 18.2}}, "400 °C": {"log10_of_the_rate_per_s": {"ωB97M-V": -2.0, "PBE0-D3(BJ)": -0.9, "r²SCAN-D4": 0.5, "ωB97M(2)": -2.1, "CCSD(T)": -1.6}, "spread_across_methods_in_powers_of_ten": 2.6, "in_ωB97M-V": {"set_by": "the products' parting", "ΔH_kJ_per_mol": 260, "log10_of_the_prefactor_of_exp(−ΔH/RT)_per_s": 18.2}}}, "species": [{"species": "InMe2I", "name": "iododimethylindium", "formula": "C2H6IIn", "spin": "singlet", "starts_relaxed": {"by the learned potential": 16, "by DFT, until clearly higher": 1}, "in_PBE0-D3(BJ)": {"bonds_to_the_centre": [{"ligand": "Me", "count": 2, "distances_Å": {"In–C": 2.139}, "bond_order": 0.86, "relaxed_force_constant_N_per_m": 197, "ligand's_intrinsic_charge_e": -0.28}, {"ligand": "I", "count": 1, "distances_Å": {"In–I": 2.706}, "bond_order": 1.0, "relaxed_force_constant_N_per_m": 123, "ligand's_intrinsic_charge_e": -0.3}], "angles_degrees": {"C–In–C": [137], "C–In–I": [112]}, "centre's_charge_e": {"intrinsic": 0.86, "Bader": 1.21}, "dipole_moment_D": 3.57, "highest_filled_level_eV": -6.95, "orbital_gap_eV": 5.57, "zero_point_energy_kJ_per_mol": 187.7, "entropy_at_298_K_J_per_mol_K": 388, "strongest_harmonic_infrared_bands_[cm⁻¹,km/mol]": [[185, 25], [536, 32], [728, 30], [752, 106], [3063, 15]], "atoms_Å": "In 0.000 0.000 0.000; C 0.726 0.545 -1.937; H 0.514 -0.269 -2.631; H 1.807 0.675 -1.885; H 0.264 1.462 -2.299; C -1.427 0.761 1.402; H -1.860 1.703 1.068; H -2.217 0.022 1.532; H -0.931 0.904 2.361; I 1.197 -2.248 0.916"}}, {"species": "InMeI", "name": "iodo(methyl)indium", "formula": "CH3IIn", "spin": "doublet", "⟨S²⟩_in_ωB97M-V": 0.758, "starts_relaxed": {"by the learned potential": 24, "by DFT, until clearly higher": 3}, "in_PBE0-D3(BJ)": {"bonds_to_the_centre": [{"ligand": "Me", "count": 1, "distances_Å": {"In–C": 2.207}, "bond_order": 0.86, "relaxed_force_constant_N_per_m": 130, "ligand's_intrinsic_charge_e": -0.23}, {"ligand": "I", "count": 1, "distances_Å": {"In–I": 2.729}, "bond_order": 1.07, "relaxed_force_constant_N_per_m": 114, "ligand's_intrinsic_charge_e": -0.26}], "angles_degrees": {"C–In–I": [115]}, "centre's_charge_e": {"intrinsic": 0.5, "Bader": 0.79}, "centre's_intrinsic_spin_population": 0.61, "dipole_moment_D": 3.24, "highest_filled_level_eV": -5.82, "orbital_gap_eV": 2.56, "zero_point_energy_kJ_per_mol": 92.2, "entropy_at_298_K_J_per_mol_K": 348, "strongest_harmonic_infrared_bands_[cm⁻¹,km/mol]": [[178, 24], [423, 10], [681, 14], [1102, 20], [1435, 6]], "atoms_Å": "In 0.000 0.000 0.000; C -0.883 0.384 -1.986; H -1.953 0.202 -1.890; H -0.434 -0.337 -2.669; H -0.684 1.405 -2.303; I -0.393 -2.530 0.945"}}, {"species": "Me", "name": "methyl radical", "formula": "CH3", "smiles": "[CH3]", "spin": "doublet", "⟨S²⟩_in_ωB97M-V": 0.753}], "run_times": ["search over shapes, conformers and spins, with the learned potential OrbMol-v2, 3 runs (4 to 10 atoms): 14 to 25 s each on 4 vCPUs (AMD EPYC).", "PBE0-D3(BJ) relaxations and vibrations, in the DFT code, 3 runs (4 to 10 atoms): 14 to 373 s each on 4 vCPUs (AMD EPYC, Intel Xeon).", "single points in four functionals, with PBE0's charges and bond orders, in the DFT code, 3 runs (4 to 10 atoms): 15 to 130 s each on 4 vCPUs (AMD EPYC).", "PBE0 single points without and with spin–orbit coupling, in the DFT code, 3 runs (4 to 10 atoms): 3 to 28 s each on 4 vCPUs (AMD EPYC).", "CCSD(T) in a triple-zeta basis, and MP2 in a quadruple-zeta one, in the DFT code (10 atoms): 48 s on 16 vCPUs (AMD EPYC).", "CCSD(T) in a triple-zeta basis, and MP2 in a quadruple-zeta one, in the DFT code (6 atoms): 90 s on 8 vCPUs (AMD EPYC).", "CCSD(T) in a triple-zeta basis, and MP2 in a quadruple-zeta one, in the DFT code (4 atoms): 4 s on 4 vCPUs (AMD EPYC).", "PBE0-D3(BJ) single points of the two unrelaxed fragments, in the DFT code (6 atoms): 8 s on 4 vCPUs (AMD EPYC)."]}